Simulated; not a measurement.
{"formula": "EuO", "space_group": "Fm-3m", "property": "relaxed structure and ground state", "method": {"name": "rVV10", "program": "VASP 6.6.1", "in_general": "The crystal is relaxed with density functional theory in VASP, a plane-wave PAW code, using rVV10, a nonlocal van der Waals functional, with spin. DFT starts from a learned potential's guess (PET-MAD or PET-OMat) where that lies near the starting structure, and from the starting structure too where the guess goes far. A few collinear magnetic orders are tried wherever a moment survives, and the relaxation keeps the starting symmetry unless such an order lowers it. All this is at 0 K, for perfectly ordered crystals, without zero-point energy, spin–orbit coupling or a Hubbard U. VASP gives the energies, forces and stresses, and our own optimiser moves the atoms and the cell, with the stress corrected for the finite cutoff.", "caveats": ["The ground state's runs didn't search the filling of the open d or f shell, so a state of lower energy, perhaps with a gap, may have been missed."]}, "caution": "Some of these results are doubtful; see the notes after them.", "structure": {"cell": {"a": 5.064}, "sites": [["Eu", "4a", 0, 0, 0], ["O", "4b", 0.5, 0.5, 0.5]], "relaxed_in": "rVV10", "starting_structure": "a measured one from the Crystallography Open Database", "before_relaxation": {"space_group": "Fm-3m", "cell": {"a": 5.144}, "sites": [["Eu", "4a", 0, 0, 0], ["O", "4b", 0.5, 0.5, 0.5]]}}, "values": {"volume_Å3_per_atom": 16.23, "density_g_per_cm3": 8.59, "formation_energy_eV_per_atom": -3.035, "band_gap_eV": 0.0, "magnetic_order": "ferromagnetic", "net_spin_moment_μB_per_formula_unit": 6.91, "largest_atomic_spin_moment_μB": 6.54}, "measured": ["Measured at an unlisted temperature: a = 5.144 Å (Wyckoff, Crystal Structures, volume 1, 1963; COD 9008633). The relaxed volume is 4.6% smaller."], "notes_on_the_results": {"notes": ["Relaxed EuO: space group Fm-3m, 2 atoms in the primitive cell, 16.23 Å³ per atom, 8.59 g/cm³", "Neighbours: Eu has 6 O at 2.53 Å [EuO₆ octahedron]. O has 6 Eu at 2.53 Å. The shortest Eu–Eu distance is 3.58 Å.", "Formation energy: −3.035 eV per atom, from bcc Eu (space group Im-3m, antiferromagnetic in rVV10) and O₂ molecules.", "Magnetism: ferromagnetic, with a net moment of 6.91 μB per formula unit (μ₀M = 2.479 T). The pairs that O bridges at over 140° are Eu–O–Eu at 5.06 Å (180°). The moments within atomic spheres, whose radii are about 0.4 of each atom's shortest bond and so grow with it, are Eu 6.54, O −0.06 μB.", "This is the lowest state found from 13 collinear starts. On the structure relaxed from parallel spins, rougher runs with fewer k-points give the states these energies in meV per Eu, by the share of Eu–Eu pairs that are opposed: parallel, 0; 1/3 at 3.58 Å and 1/3 at 5.06 Å, +8.1; 2/3 at 3.58 Å and none at 5.06 Å, +22; half at 3.58 Å and all at 5.06 Å, +35. With each relaxed and with the full k-points, the best other state of short period lies 25 meV per Eu higher. An order that turns over less often, as with two layers up and two down, or unevenly, as with one spin in four, lies closer to parallel spins, at +9.1 meV per Eu with the full k-points, but isn't counted as the best other state. The list leaves out further states, from +36 up.", "Band gap (rVV10): none, as the valence and conduction bands overlap, by at least 0.61 eV. The density of states at the Fermi level, averaged over about 0.1 eV, is 0.78 per eV per atom. Its spin polarisation is 83%, in favour of the majority spin. But rVV10 puts europium's filled 4f states too high, which often closes a gap, and makes what is said of the two spins unreliable. The electrons here nearly fill whole bands, so the real crystal may well be a semiconductor."], "on_the_method": {"caveats": ["The density of states at the Fermi level, averaged over about 0.1 eV, is 0.78 per eV per atom. Its spin polarisation is 83%, in favour of the majority spin. But rVV10 puts europium's filled 4f states too high, which often closes a gap, and makes what is said of the two spins unreliable."]}}, "run_times": {"this_calculation": ["VASP, rVV10 single point, 17 runs (spin-polarised): from 19 s (2 atoms, 5×5×5 k-mesh, light settings) to 3.1 min (8 atoms, 864 k-points) on 16 vCPUs, summing to 15 min.", "The learned potential PET-OMat, finite-difference Hessian to precondition DFT's relaxation, 6 runs: from 10 s to 11 s (both of those: 2 atoms) on 4 vCPUs (AMD EPYC), summing to 61 s.", "VASP, rVV10 relaxation, 6 runs (spin-polarised, 3 steps): from 58 s (2 atoms, 11×11×11 k-mesh) to 4.8 min (8 atoms, 144 k-points) on 16 vCPUs (AMD EPYC), summing to 16 min.", "VASP, rVV10 single point with band energies (2 atoms, 3,456 k-points, bands at 132 k-points, spin-polarised): 53 s on 16 vCPUs (AMD EPYC).", "Together these used 8.4 vCPU-hours."]}}